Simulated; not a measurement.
{"film": "amorphous In–Ga–Zn oxide (In:Ga:Zn = 3:1:1)", "defect": "an oxygen vacancy", "method": "Plane-wave PAW DFT in VASP 6.6.1, with the potentials In_d, Ga_d_GW, Zn, O and H, at 450 eV, in a periodic amorphous cell of about 72 metal atoms, made self-consistent at the one k-point (¼, ¼, ¼). Each run begins with a rough one in PBEsol, which in a charged cell gives a BRMIX warning, as it starts from neutral atoms. Every run is a single point at a structure that r²SCAN relaxed in our DFT code, in a cell that a learned potential had quenched. A defect's structure is a minimum from a search about one site. It needn't be the lowest there, nor its charge the stable one. The cell has one defect for about 100 O, and a uniform background cancels any charge. Its O are matched to the perfect film's by the least movement, which also names any vacant site, and a distance from the defect is from the nearest of that site and its H. r²SCAN and LAK are meta-GGAs, and HSE06 is a screened hybrid. A shift is a core electron's binding energy, as XPS sees it, less its element's mean in the perfect cell. An initial-state shift has no hole, and is that of the depth of r²SCAN's 1s level, for the metals too. A shift with the hole comes from the cost in total energy of taking an electron from one atom's O 1s, In 3d, Ga 2p or Zn 2p shell and out of the cell, while the valence electrons relax, without spin, and the atoms and the other core electrons are held. That cost less the 1s level's depth is set against its mean over eight O, or two atoms of that metal, drawn at random from the perfect cell, and the difference is added to the initial-state shift. A defect's cell is aligned with the perfect one on the levels of the half of the atoms that lie furthest from the defect. The atoms described are any hydroxyl's O, the nearest metal to any H on metal and, where electrons are trapped, the nearby metal or pair of metals whose spheres gain most s electrons in r²SCAN. Beside an H, those must also match the metals that hold the electrons in our DFT code. If that leaves no O or no metal, the most changed one is added, which is that within 4 Å whose 1s level the defect moves most, up or down. In, Ga and Zn count as bonded to O within 2.65, 2.35 and 2.5 Å, and to H within 2.45, 2.2 and 2.25, and H to O within 1.3.", "film's_making": "The film is modelled by 8 cubic, periodic and stoichiometric cells of 168 atoms, with no surface and no hydrogen of their own. A learned potential cooled each from a melt, at 10 K/ps from 1,900 to 700 K, at no pressure. r²SCAN relaxed the cells to zero pressure, though a cube keeps a shear stress of about 1 GPa, and aged them: it put a vacancy (neutral, and +2) or a proton at each O, or a hydride beside each metal atom, relaxed, undid that and relaxed again, and kept any form that was over 0.04 eV lower with no O–O or metal–metal bond. A wider search can still find lower ones. A sputtered or ALD film isn't made so, and its structure may differ.", "known_errors": "An initial-state shift can have the wrong sign beside a defect: in our first 450 or so defects, r²SCAN's hole added 0.4 to 1.0 eV at a hydroxyl, and took 0.3 to 1.0 eV from a metal with trapped electrons, 0.2 ± 0.1 from a hydride's metal and 0.1 ± 0.2 from an O beside a vacancy. Beside a charged defect that was alone, with no free carriers, the shifts would be roughly 0.2 eV higher for each positive charge and lower for each negative one, which can be 100% of them, and that isn't added. The few drawn atoms leave the zero of the shifts with a hole unsure by about 0.04 eV, or 8% of a shift of 0.5 eV. In five defects' cells, a cutoff of 600 eV or four k-points moved r²SCAN's shifts by at most 0.01 eV, or 2% of their mean size. Between gases, such shifts were within about 5% of those of PySCF with all electrons, though each metal had only two or three gases. No larger cell was tried, and no second code has repeated a film.", "lab_check": "Against hydroxyls' measured O 1s shifts in eight crystalline hydroxides and oxyhydroxides, r²SCAN's were 14% (0.16 eV) off on average, mostly too small, which passes our bar of 25%. LAK's and HSE06's were 12% off. In amorphous InGaZnO₄, ZnGa₂O₄ and ZnAl₂O₄, seven separations of O 1s from a metal's line, less the same in that metal's own oxide, were 92% (0.23 eV) off in r²SCAN, which misses that bar, though the sources themselves scatter by 0.1 to 0.3 eV. The shifts of metal–metal bonds in GaSe and InSe had the right sign and were 33% too small, but are too few for a test. No shift at a vacancy or a hydride was checked.", "series": "XPS shifts: oxygen vacancies in amorphous In–Ga–Zn oxide (In:Ga:Zn = 3:1:1)", "cell": {"name": "cell 5, site 99", "atoms_with_no_defect": "In42 Ga14 Zn14 O98", "side_Å": 13.07, "film's_density_g/cm³": 6.27}, "charge": "0", "metals_about_the_vacant_site_in_the_perfect_film": "In3Zn", "atoms_within_4_Å_of_the_defect_or_described_below,_by_their_numbers_in_this_cell,_xyz_in_Å": "the vacant site: 0.00 0.00 0.00; In 16: 1.73 0.58 -0.02; In 34: -0.51 1.80 1.00; Zn 61: -0.13 -1.87 1.53; In 40: -0.10 -1.66 -1.76; O 139: 0.54 -2.60 -0.03; O 166: 1.88 -0.49 -1.84; O 111: -2.13 -1.35 -1.15; O 89: -2.46 1.17 0.57; Ga 44: -2.63 0.46 -1.10; O 112: -1.49 1.25 -2.30; O 136: -1.68 -1.09 2.26; O 122: 2.88 -0.30 1.49; O 120: 0.59 1.75 2.77; O 163: 0.80 2.41 -2.50; O 81: 0.69 -1.78 3.28; O 143: 3.16 2.11 -0.17; O 147: -0.08 -0.91 -3.73; In 9: 1.90 0.06 3.43", "atoms": [{"line": "O 1s of atom 139", "is": "the most changed O within 4 Å", "neighbours_(and_how_many_O_each_metal_has)": "Zn at 1.84 Å (3 O), Zn at 1.89 Å (4 O), In at 2.07 Å (5 O)", "from_the_defect_Å": 2.65, "in_the_perfect_film": "Zn at 1.84 Å (4 O), Zn at 1.89 Å (4 O), In at 2.09 Å (6 O)", "moved_from_there_Å": 0.1, "initial-state_shift_in_r²SCAN_eV": 0.52, "of_which_the_change_from_the_perfect_film_eV": 0.85, "shift_with_the_hole_eV": {"r²SCAN": 0.52, "LAK": 0.52, "HSE06": 0.51}}, {"line": "In 3d of atom 16", "is": "a metal with a share of the trapped electrons", "neighbours": "O at 2.09, 2.10 and 2.11 Å; nearest metal In at 2.74 Å", "from_the_defect_Å": 1.82, "in_the_perfect_film": "O at 2.06, 2.08, 2.10, 2.14 and 2.26 Å; nearest metal Zn at 3.02 Å", "moved_from_there_Å": 0.36, "s_electrons_gained_in_r²SCAN": 0.14, "initial-state_shift_in_r²SCAN_eV": 0.45, "of_which_the_change_from_the_perfect_film_eV": 0.72, "shift_with_the_hole_eV": {"r²SCAN": -0.06, "LAK": -0.1, "HSE06": -0.06}}, {"line": "In 3d of atom 34", "is": "a metal with a share of the trapped electrons", "neighbours": "O at 2.09, 2.10 and 2.11 Å; nearest metal In at 2.74 Å", "from_the_defect_Å": 2.12, "in_the_perfect_film": "O at 2.08, 2.11, 2.15, 2.18 and 2.22 Å; nearest metal In at 3.14 Å", "moved_from_there_Å": 0.24, "s_electrons_gained_in_r²SCAN": 0.1, "initial-state_shift_in_r²SCAN_eV": 0.52, "of_which_the_change_from_the_perfect_film_eV": 0.3, "shift_with_the_hole_eV": {"r²SCAN": 0.01, "LAK": -0.03, "HSE06": 0.0}}], "other_atoms_within_4_Å": {"columns": "the atom (and its neighbours), its distance from the defect in Å, its initial-state shift in r²SCAN, and the change in that from the perfect film, in eV", "rows": ["Zn 61 (3 O, was 4 O) 2.42 0.79 0.97", "In 40 (5 O, was 6 O) 2.43 0.50 0.61", "O 166 (In3Zn) 2.67 0.70 0.54", "O 111 (In2Ga) 2.77 0.46 0.49", "O 89 (In2Ga) 2.79 0.29 0.41", "Ga 44 (4 O) 2.88 0.01 0.31", "O 112 (InGa2) 3.02 -0.01 0.29", "O 136 (In3Zn) 3.02 -0.20 0.14", "O 122 (In3) 3.25 0.21 0.44", "O 120 (In3Zn, was In3) 3.33 -0.48 0.09", "O 163 (In2Ga) 3.56 -0.23 0.06", "O 81 (In3Zn) 3.79 -0.01 0.20", "O 143 (In2Zn) 3.80 0.11 0.06", "O 147 (In4) 3.84 0.41 0.12", "In 9 (6 O) 3.92 0.08 0.25"]}, "initial-state_shifts_in_r²SCAN_of_the_cell's_97_O": {"mean_change_from_the_perfect_film_of_the_12_within_4_Å_eV": 0.31, "greatest_eV": {"here": 0.74, "at_the_same_sites_in_the_perfect_film": 0.72}, "number_over_+0.8_eV": {"here": 0, "at_the_same_sites_in_the_perfect_film": 0}}, "mean_seconds_for_one_hole_on_16_vCPUs,_with_the_last_two_starting_from_r²SCAN's_orbitals": {"the start in PBEsol": 285, "r²SCAN": 456, "LAK": 521, "HSE06": 2669}, "run_times": ["r²SCAN ground state, with core levels and field gradients, in VASP, 2 runs (167 to 168 atoms): 594 to 1,169 s each on 16 vCPUs (AMD EPYC).", "single points with a core hole in r²SCAN, then LAK, then HSE06, in VASP, 3 runs (167 atoms): 2,630 to 6,169 s each on 16 vCPUs (AMD EPYC, Intel Xeon).", "LAK ground state, with core levels and field gradients, in VASP (167 atoms): 763 s on 16 vCPUs (Intel Xeon).", "HSE06 ground state, with core levels and field gradients, in VASP (167 atoms): 3,173 s on 16 vCPUs (AMD EPYC)."]}